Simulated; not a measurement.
{"formula": "MoRu3", "space_group": "Pmm2", "property": "plasma frequency and Fermi velocity", "method": {"name": "r²SCAN", "program": "The DFT code and BoltzTraP2 26.3.1", "known_error": "In our tests on 28 metals, its plasma frequencies missed the measured ones by 13% in the median and were mostly too high, most of all in the magnets Fe and FeSn, at 1.7 and 2.6 times the measured."}, "notes": ["BoltzTraP2 interpolated the bands from 564 irreducible k-points. The sums over the Fermi surface are at 300 K, without spin–orbit coupling. The plasma frequency is Drude's, unscreened. All electrons are taken to have one mean free path λ, which isn't calculated. Correlations that make electrons heavier are left out."], "caution": "The crystal's structure or ground state is in some doubt; see the notes after the results.", "values": {"plasma_frequency_eV": 6.73, "rms_fermi_velocity_1e5_m_per_s": 5.09, "resistivity_times_mean_free_path_1e-16_ohm_m2": 6.08, "lowest_plasma_frequency_eV": 6.15, "highest_plasma_frequency_eV": 7.42, "resistivity_times_mean_free_path_along_best_axis_1e-16_ohm_m2": 5.04, "resistivity_times_mean_free_path_along_worst_axis_1e-16_ohm_m2": 7.84}, "structure": {"cell": {"a": 2.746, "b": 4.328, "c": 4.708}, "sites": [["Mo", "1a", 0, 0, 0], ["Ru", "1b", 0, 0.5, 0.3373], ["Ru", "1c", 0.5, 0, 0.4903], ["Ru", "1d", 0.5, 0.5, 0.8324]], "relaxed_in": "r²SCAN", "starting_structure": "a calculated one from the Alexandria database"}, "ground_state": {"method": "r²SCAN", "program": "dft", "energy_above_hull_meV_per_atom": 36, "magnetic_order": "none"}, "notes_on_the_results": {"notes": ["The plasma frequency is 7.42 eV along a, 6.55 along b and 6.15 along c, with a root mean square of 6.73. On their own k-mesh, these sums have 0.93 states per eV and atom at the Fermi level.", "The resistivity times λ is 5.04 × 10⁻¹⁶ Ω m² along a, 5.97 along b and 7.84 along c, with a harmonic mean of 6.08.", "The remaining notes are on the crystal's structure and ground state.", "The crystal lies 36 meV per atom above another structure of this formula, one from the Materials Project in space group P6_3/mmc."]}, "run_times": {"this_property": ["r²SCAN single point with band energies, 3 runs (4 atoms, 770 k-points): from 17 s (bands at 225 k-points) to 26 s (bands at 564 k-points) on 4 vCPUs (AMD EPYC), summing to 63 s.", "BoltzTraP2, band interpolation and Boltzmann transport, 2 runs (4 atoms, 8 bands): 13 s (225 irreducible k-points) and 15 s (564 irreducible k-points) on 4 vCPUs (Intel Xeon).", "Together these used 6.1 vCPU-minutes."]}}